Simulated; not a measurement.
{"formula": "CdAlSbTe", "space_group": "R3m", "property": "point defect", "of": {"defect": "F on Te's site"}, "method": {"name": "HSE06 supercell at one k-point, with the atoms held where r²SCAN+rVV10 left them after a search in PBEsol, and corrected for its size", "program": "VASP 6.6.1, with our DFT code for the band gap and the permittivities, and pydefect 0.10.1 for the correction", "known_error": "Twenty donors' levels were 0.13 eV from measured ones on average, but the eight deeper than 0.1 eV were 0.3 off and the worst 1.2."}, "notes": ["Charges from +1 to −3 were calculated, in a supercell of 48 atoms whose images lie 11.8 Å apart. There, at one mean-value k-point, away from Γ, VASP relaxed 19 defect structures with PBEsol, and then, with r²SCAN+rVV10, the best at each charge that the defect held. A relaxation stops, often at its first step in the second functional, once it is predicted to gain under 4 meV more in the first or 8 meV in the second, and that gain is counted. One that runs out of steps may have up to 50 meV left. The size correction (after Kumagai and Oba) uses a static permittivity of 11.0 to 11.6 by axis.", "Only the nearest neighbours are listed, so longer bonds may be left out.", "The remaining notes are on the crystal's structure and ground state.", "The gap in r²SCAN+rVV10 is typically 20 to 30% too narrow, by our tests.", "With spin–orbit coupling a gap in r²SCAN+rVV10 is usually too narrow, so it needn't be nearer the real one than the gap without."], "values": {"host_band_gap_eV": 1.78, "stable_charges": [1, -1], "transition_levels": [{"charges": "+1/-1", "above_valence_band_eV": 1.0, "below_conduction_band_eV": 0.78}]}, "structure": {"cell": {"a": 4.44, "c": 22.177}, "sites": [["Cd", "3a", 0, 0, 0], ["Al", "3a", 0, 0, 0.4946], ["Sb", "3a", 0, 0, 0.1249], ["Te", "3a", 0, 0, 0.614]], "relaxed_in": "r²SCAN+rVV10", "starting_structure": "a calculated one from the Materials Project"}, "ground_state": {"method": "r²SCAN+rVV10", "program": "our DFT code", "energy_above_hull_meV_per_atom": 15, "magnetic_order": "none"}, "notes_on_the_results": {"notes": ["VASP then ran HSE06 on four of the defect's structures and on the perfect cell, with the atoms held. Those are the states that were stable in r²SCAN or might become so, and the hybrid hasn't tested any other charge. The valence-band top is the perfect cell's highest level, moved by r²SCAN's step from its k-point to the true top, and the gap of 1.8 eV is HSE06's by our DFT code. These values leave out spin–orbit coupling, which narrows the ground state's gap by 0.23 eV.", "As the Fermi level rises through the gap, the defect's charge goes from +1 to −1. (+1/−1) lies 1.00 eV above the valence-band top and 0.78 eV below the conduction-band bottom. It takes more than one electron at once (negative U), and there the charge 0 lies 0.34 eV higher.", "Counting from the valence-band top, the study from r²SCAN+rVV10's energies, in the same gap, has (+1/−1) at 0.75 eV.", "At a charge of +1, it has 1 Al at 1.71 Å, where Te had 1 Al at 2.65 Å and 3 Cd at 2.82 Å (of which 3 Cd are now 3.39 to 3.52 Å away), and lies 0.8 Å off the site. At a charge of −1, it has 1 Al at 1.71 Å and 3 Cd at 2.85 to 2.97 Å, where Te had 1 Al at 2.65 Å and 3 Cd at 2.82 Å, and lies 1.1 Å off the site, and 3 Cd atoms have moved 0.8 Å towards the defect's site."]}, "run_times": {"this_property": ["Our DFT code, r²SCAN single point, 2 runs (4 atoms): 2 s (75 k-points) and 7 s (338 k-points) on 4 vCPUs.", "Our DFT code, r²SCAN single point with band energies, 3 runs (4 atoms): from 3 s (75 k-points, bands at 3 k-points) to 14 s (196 k-points, bands at 4 k-points) on 4 vCPUs (AMD EPYC), summing to 23 s.", "Our DFT code, HSE06 single point with band energies (4 atoms, 75 k-points, bands at 1 k-point): 25 s on 16 vCPUs (AMD EPYC).", "Our DFT code, r²SCAN DFPT Γ-point phonons, permittivity and Born charges with their ground state (4 atoms, 108 k-points, 432-point k-mesh for the density and further k-points of its own for the field's response): 3.5 min on 4 vCPUs (Intel Xeon).", "pydefect, finite-size charge corrections, 23 runs: 2 to 3 s each on 4 vCPUs, summing to 50 s.", "Its runs, timed or not, include those on the perfect crystal, and the semilocal search for the defect's structures."]}}